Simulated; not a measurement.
{"material": "amorphous SiO₂/largely crystalline HfO₂ with an oxide layer of 75% Zr and 25% Pb", "family": "dipole layers between amorphous silica and largely crystalline hafnia", "design": {"dopant": "Zr", "codopant": "Pb", "share": 25}, "added_cations_1e14_per_cm2": {"Pb": 1.81, "Zr": 5.44}, "method": "Learned potentials made this structure. NEP89 quenched the two films, and PET-MAD relaxed them, and then, with every mass set to 25 u, melted the middle of the stack at 5000 K, held it at 3200 K for 4.5 ps, cooled it to 1400 K in 9 ps and then to 100 K, and relaxed it. r²SCAN at 500 eV (PAW, Γ point, dipole correction) then relaxed it for up to 12 steps, towards 0.12 eV/Å. Atoms tagged 0 stayed where the potentials put them, and those tagged 2 moved as one body. The undoped stacks' and crystalline oxides' values were calculated beforehand in the DFT code, with the same PAW files. A threshold shift is the vacuum step of a blank, which is the same stack with a layer of HfO₂, less this stack's.", "check_against_measurements": "This method missed its check: for six elements, differences between mean shifts were 0.32 V off, where 0.25 was allowed and predicting no change gives 0.44. That supports a large change's direction, and not its size. The other quantities are unchecked. No measured shift was compared for Pb. No measured shift was compared for Zr.", "limits": "There is no silicon channel, gate metal or fixed charge, and the layer was put at the interface by hand. The potentials have no explicit long-range electrostatics. PET-MAD's energies favour large dipoles more than r²SCAN's do, so it probably exaggerates differences between layers. The slab's free faces can set its gap. The melt's height is fixed by an assumed volume for each oxide, which the added thickness mostly repeats.", "note": "This is one small glass. Its step scatters from glass to glass by 0.6 to 1.2 V, depending on the layer, so only the mean of many is a prediction. A state's shares are as the DFT code divides it among the atoms, and another division would give other shares.", "zero_of_the_shifts": "The blank only adds HfO₂ to HfO₂, which should shift nothing, yet its vacuum step lies 0.26 ± 0.05 V from that of the stack with no layer, for an unknown cause. So the zero of these shifts is unsure by about that much, and those from the blank were mostly more negative than the measured ones. This layer's mean shift is negative from the blank and positive from the stack with no layer, so the calculation doesn't show which way it moves a threshold.", "threshold_shift_of_all_cells_V": {"mean": -0.246, "standard_error": 0.059, "cells": 128, "mean_from_the_stack_with_no_layer": 0.019}, "r2SCAN": {"vacuum_step_hafnia_less_silica_eV": -1.541, "slab_gap_eV": 3.579, "highest_filled_state_shares": {"O": 0.95, "Si": 0.03, "Hf": 0.0, "Pb": 0.0, "Zr": 0.01}, "lowest_empty_state_shares": {"O": 0.4, "Si": 0.0, "Hf": 0.54, "Pb": 0.03, "Zr": 0.03}, "threshold_shift_V": -0.085, "largest_force_left_eV_per_angstrom": 0.065, "dopants": {"Pb": {"effective_coordination_number": 2.88, "oxygen_bond_angstrom": 2.353, "share_of_its_oxygens_on_Si": 1.0, "share_of_its_oxygens_on_Hf": 0.12}, "Zr": {"effective_coordination_number": 4.97, "oxygen_bond_angstrom": 2.055, "share_of_its_oxygens_on_Si": 0.43, "share_of_its_oxygens_on_Hf": 0.54}}, "Si_O_Si_bridges": 38, "oxygens_on_one_Si": 20, "O_O_bonds": 0}, "structure_from_the_learned_potentials": {"cell_angstrom": [10.5, 10.5, 29.0], "elements": "O O O Si O Si Si Si O O O O O O Si O Si Si O O O O O O Si O Si O O Si Si Si O Si O O O Si Si O O O O O O O O Si O O O Si O Si O O O O O O Si O Si O Si O Si O Si O Si O O O O O O O Hf O O O O O O Hf Hf Hf O Hf O Hf O O Hf O O O O O O O O O O Hf O O Hf O O O O Hf O Hf Hf O O O O Hf O Hf O O Hf O O O Hf Hf O O Hf Hf Hf Hf O Hf Hf O O Hf O O Pb Zr O Zr Zr O O O Zr O Pb O O Zr O O O O O Zr", "tags": "1010001111111110011110001100010101011111001110111010111000000010011100001121121121221222111112221212112112221122111122222121122111112122222122211111111111111111111111", "positions_angstrom": [[6.811, 10.417, 12.098], [4.009, 0.845, 5.682], [0.768, 2.87, 12.462], [4.506, 9.771, 5.797], [3.148, 3.468, 6.15], [2.521, 4.906, 6.746], [2.928, 10.006, 12.542], [8.92, 2.985, 9.141], [7.873, 3.546, 13.999], [2.655, 6.919, 10.01], [10.215, 2.79, 10.119], [0.348, 0.618, 14.14], [4.443, 9.741, 12.093], [0.287, 7.839, 10.227], [6.396, 3.812, 13.268], [4.399, 2.02, 8.042], [7.486, 9.611, 5.989], [2.951, 5.354, 9.681], [4.978, 1.475, 10.783], [2.719, 9.342, 14.017], [1.477, 7.02, 12.447], [7.993, 0.663, 5.848], [10.472, 0.589, 6.232], [8.596, 8.468, 5.574], [1.706, 7.748, 11.015], [4.449, 5.13, 10.261], [9.773, 7.464, 6.13], [3.448, 8.718, 5.086], [9.188, 4.302, 8.26], [8.271, 1.393, 17.358], [3.411, 1.947, 6.745], [7.042, 9.488, 13.46], [0.634, 7.739, 5.241], [0.506, 3.799, 11.143], [2.069, 1.305, 7.403], [2.516, 1.044, 12.681], [4.122, 0.872, 16.119], [1.325, 1.771, 13.523], [5.794, 6.712, 12.739], [7.576, 2.559, 9.922], [2.666, 6.396, 6.038], [0.243, 10.16, 8.628], [8.707, 9.136, 9.833], [1.883, 4.338, 10.37], [8.61, 2.931, 17.169], [9.349, 5.873, 6.058], [5.831, 9.756, 9.762], [6.596, 9.924, 16.189], [2.08, 9.287, 11.353], [8.902, 1.745, 8.126], [6.225, 6.672, 11.167], [9.834, 4.478, 6.771], [6.008, 9.933, 14.675], [5.786, 6.1, 9.706], [10.278, 4.403, 16.127], [1.863, 9.152, 6.926], [10.144, 7.732, 7.707], [6.03, 9.548, 5.216], [9.42, 3.087, 5.966], [0.948, 4.583, 6.92], [9.185, 1.55, 6.526], [3.348, 5.159, 8.104], [5.457, 0.022, 11.112], [7.209, 9.273, 7.552], [2.166, 7.961, 5.812], [8.624, 9.707, 13.708], [10.03, 8.716, 9.03], [6.526, 4.868, 9.034], [1.078, 0.036, 7.288], [4.611, 9.432, 7.395], [5.838, 8.989, 8.35], [5.655, 7.423, 8.738], [6.118, 3.628, 11.728], [6.296, 5.435, 13.584], [1.665, 4.408, 23.861], [6.11, 6.611, 17.93], [5.606, 8.251, 20.081], [4.104, 0.899, 23.911], [0.12, 6.464, 16.259], [3.236, 4.175, 19.674], [1.7, 2.662, 21.905], [5.984, 9.368, 17.607], [1.664, 0.908, 23.858], [6.916, 7.903, 23.862], [0.637, 0.568, 19.837], [5.541, 4.402, 22.388], [0.293, 4.405, 22.386], [8.21, 6.151, 23.486], [0.65, 4.396, 20.232], [9.964, 4.164, 18.507], [9.952, 8.116, 17.196], [2.166, 5.911, 19.681], [3.126, 7.742, 20.005], [4.106, 4.401, 23.912], [5.541, 0.9, 22.389], [9.354, 0.904, 23.914], [3.756, 3.781, 16.837], [1.702, 9.653, 21.904], [8.642, 6.416, 15.535], [9.357, 4.403, 23.912], [0.997, 5.752, 18.026], [1.891, 5.697, 15.339], [9.673, 2.656, 22.096], [5.373, 2.955, 14.204], [6.356, 4.418, 16.487], [8.208, 9.651, 23.487], [9.678, 9.656, 22.098], [4.425, 2.651, 22.098], [6.788, 9.763, 19.772], [5.737, 2.692, 18.173], [6.951, 6.154, 21.903], [9.676, 6.154, 22.093], [0.656, 8.424, 19.801], [5.13, 4.722, 18.257], [5.873, 0.915, 20.35], [8.165, 4.448, 15.724], [8.207, 2.653, 23.489], [4.426, 9.65, 22.096], [6.952, 9.648, 21.905], [6.916, 4.405, 23.859], [1.666, 7.902, 23.855], [4.471, 7.871, 18.362], [1.702, 6.15, 21.9], [10.188, 9.649, 18.577], [1.076, 9.964, 16.844], [4.426, 6.151, 22.096], [0.29, 0.907, 22.388], [8.377, 8.728, 19.046], [3.619, 6.096, 18.2], [7.911, 8.985, 16.068], [2.388, 9.687, 19.984], [6.886, 2.676, 19.836], [9.358, 7.901, 23.908], [3.329, 9.55, 18.182], [0.293, 7.902, 22.384], [5.544, 7.9, 22.389], [2.957, 6.15, 23.484], [2.956, 2.652, 23.487], [4.106, 7.9, 23.912], [7.915, 7.398, 17.462], [2.958, 9.65, 23.486], [6.95, 2.651, 21.906], [6.913, 0.902, 23.859], [9.994, 9.662, 15.284], [9.433, 0.414, 16.889], [6.967, 1.035, 16.393], [9.552, 6.85, 12.369], [2.676, 7.242, 14.28], [3.204, 1.01, 20.087], [2.915, 9.846, 16.183], [5.187, 2.517, 16.114], [10.028, 4.993, 11.496], [5.846, 4.388, 20.147], [0.556, 7.951, 14.854], [2.081, 2.547, 19.811], [1.927, 2.561, 14.804], [8.937, 0.453, 11.078], [3.601, 7.948, 16.069], [8.814, 5.708, 17.942], [1.832, 3.815, 16.265], [4.231, 6.917, 13.099], [6.728, 7.939, 13.241], [1.114, 2.887, 17.988], [8.665, 3.452, 19.743], [7.971, 0.917, 18.88], [5.608, 3.097, 9.777]]}, "structure_after_r2SCAN": {"cell_angstrom": [10.5, 10.5, 29.0], "elements": "O O O Si O Si Si Si O O O O O O Si O Si Si O O O O O O Si O Si O O Si Si Si O Si O O O Si Si O O O O O O O O Si O O O Si O Si O O O O O O Si O Si O Si O Si O Si O Si O O O O O O O Hf O O O O O O Hf Hf Hf O Hf O Hf O O Hf O O O O O O O O O O Hf O O Hf O O O O Hf O Hf Hf O O O O Hf O Hf O O Hf O O O Hf Hf O O Hf Hf Hf Hf O Hf Hf O O Hf O O Pb Zr O Zr Zr O O O Zr O Pb O O Zr O O O O O Zr", "tags": "1010001111111110011110001100010101011111001110111010111000000010011100001121121121221222111112221212112112221122111122222121122111112122222122211111111111111111111111", "positions_angstrom": [[6.823, 10.564, 11.927], [4.009, 0.845, 5.682], [0.786, 3.15, 12.426], [4.506, 9.771, 5.797], [3.148, 3.468, 6.15], [2.521, 4.906, 6.746], [2.913, 10.205, 12.344], [8.9, 2.991, 9.135], [7.861, 3.544, 13.849], [2.735, 7.079, 9.896], [10.192, 2.866, 10.128], [0.37, 0.808, 13.911], [4.42, 9.841, 11.924], [0.338, 7.836, 10.156], [6.445, 3.92, 13.082], [4.399, 2.02, 8.042], [7.486, 9.611, 5.989], [2.958, 5.483, 9.653], [4.938, 1.613, 10.76], [2.732, 9.568, 13.823], [1.591, 7.166, 12.344], [7.993, 0.663, 5.848], [10.472, 0.589, 6.232], [8.596, 8.468, 5.574], [1.771, 7.878, 10.913], [4.433, 5.239, 10.266], [9.773, 7.464, 6.13], [3.448, 8.718, 5.086], [9.188, 4.302, 8.26], [8.192, 1.779, 17.023], [3.411, 1.947, 6.745], [7.049, 9.668, 13.296], [0.634, 7.739, 5.241], [0.447, 3.982, 11.071], [2.069, 1.305, 7.403], [2.509, 1.252, 12.438], [4.201, 1.051, 15.866], [1.364, 1.966, 13.36], [5.911, 6.818, 12.69], [7.533, 2.57, 9.863], [2.666, 6.396, 6.038], [0.243, 10.16, 8.628], [8.729, 9.076, 9.885], [1.813, 4.542, 10.308], [8.484, 3.332, 16.883], [9.349, 5.873, 6.058], [5.831, 9.867, 9.678], [6.466, 10.302, 15.93], [2.041, 9.455, 11.186], [8.902, 1.745, 8.126], [6.328, 6.708, 11.12], [9.834, 4.478, 6.771], [5.955, 10.201, 14.394], [5.795, 6.116, 9.7], [10.178, 4.764, 15.826], [1.863, 9.152, 6.926], [10.144, 7.732, 7.707], [6.03, 9.548, 5.216], [9.42, 3.087, 5.966], [0.948, 4.583, 6.92], [9.185, 1.55, 6.526], [3.348, 5.159, 8.104], [5.451, 0.156, 10.999], [7.209, 9.273, 7.552], [2.166, 7.961, 5.812], [8.646, 9.906, 13.457], [10.027, 8.721, 9.012], [6.481, 4.903, 8.94], [1.078, 0.036, 7.288], [4.611, 9.432, 7.395], [5.838, 8.989, 8.35], [5.655, 7.423, 8.738], [6.159, 3.827, 11.55], [6.568, 5.563, 13.491], [1.577, 4.79, 23.544], [6.018, 6.971, 17.614], [5.498, 8.606, 19.801], [4.016, 1.281, 23.593], [0.035, 6.826, 16.03], [3.143, 4.51, 19.418], [1.612, 3.043, 21.587], [5.91, 9.719, 17.355], [1.576, 1.29, 23.54], [6.829, 8.284, 23.544], [0.492, 1.013, 19.612], [5.454, 4.784, 22.07], [0.205, 4.786, 22.068], [8.122, 6.533, 23.168], [0.551, 4.77, 19.934], [9.852, 4.545, 18.225], [9.847, 8.542, 16.898], [2.086, 6.241, 19.4], [2.978, 8.109, 19.681], [4.019, 4.783, 23.594], [5.453, 1.282, 22.071], [9.266, 1.286, 23.596], [3.628, 4.08, 16.588], [1.614, 10.034, 21.586], [8.568, 6.795, 15.272], [9.269, 4.785, 23.594], [0.911, 6.125, 17.762], [1.836, 5.986, 15.137], [9.585, 3.038, 21.778], [5.276, 3.224, 13.962], [6.254, 4.756, 16.191], [8.12, 10.033, 23.169], [9.59, 10.038, 21.78], [4.337, 3.033, 21.78], [6.666, 10.115, 19.454], [5.663, 3.039, 17.873], [6.864, 6.535, 21.585], [9.588, 6.535, 21.775], [0.503, 8.864, 19.504], [5.055, 5.073, 17.946], [5.796, 1.288, 20.028], [8.044, 4.808, 15.383], [8.119, 3.035, 23.171], [4.338, 10.032, 21.778], [6.865, 10.029, 21.587], [6.828, 4.787, 23.541], [1.578, 8.284, 23.538], [4.367, 8.208, 18.071], [1.614, 6.532, 21.582], [10.027, 10.114, 18.331], [1.02, 10.354, 16.749], [4.339, 6.532, 21.778], [0.202, 1.288, 22.07], [8.266, 9.082, 18.779], [3.539, 6.416, 17.936], [7.812, 9.384, 15.816], [2.252, 10.048, 19.643], [6.807, 3.037, 19.527], [9.27, 8.283, 23.59], [3.329, 9.948, 17.925], [0.205, 8.284, 22.066], [5.457, 8.282, 22.071], [2.869, 6.532, 23.166], [2.868, 3.034, 23.169], [4.018, 8.282, 23.594], [7.818, 7.779, 17.194], [2.87, 10.031, 23.168], [6.862, 3.033, 21.588], [6.825, 1.283, 23.541], [9.933, 9.929, 15.099], [9.38, 0.843, 16.531], [6.877, 1.397, 16.095], [9.465, 7.083, 12.099], [2.72, 7.47, 14.13], [3.088, 1.369, 19.78], [2.818, 10.177, 15.958], [5.059, 2.822, 15.869], [9.922, 5.15, 11.378], [5.778, 4.751, 19.82], [0.612, 8.291, 14.692], [1.965, 2.899, 19.518], [1.993, 2.674, 14.678], [9.028, 0.474, 11.075], [3.544, 8.278, 15.923], [8.765, 6.125, 17.672], [1.708, 4.104, 15.982], [4.363, 6.971, 13.099], [6.788, 8.103, 13.131], [0.98, 3.256, 17.703], [8.58, 3.817, 19.459], [7.94, 1.254, 18.55], [5.592, 3.135, 9.638]]}, "run_times": ["melt and quench of 2 cells with the learned potential PET-MAD, 64 runs (166 atoms): 2,293 to 5,320 s each on 4 vCPUs (AMD EPYC, Intel Xeon).", "r²SCAN relaxation, 128 runs (166 atoms): 128 to 1,080 s each on 16 vCPUs (AMD EPYC, Intel Xeon).", "HSE06 single point, 4 runs (166 atoms): 468 to 737 s each on 16 vCPUs (AMD EPYC, Intel Xeon)."]}